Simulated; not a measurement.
{"material": "amorphous Sn₆₉Si₂₃In₈ oxide", "nominal_atomic_percent": {"In": 2.7, "O": 66.22, "Si": 7.77, "Sn": 23.31}, "how_its_cells_were_made": "The learned potential PET-MAD-S 1.6 cooled 6 melts of about 99 atoms (starting temperature 3400 to 3900 K) at 75 to 85 K/ps, with its pressure corrected to DFT's, to 45% of their starting temperature, and then to 300 K in a few ps. VASP, in r²SCAN+rVV10 without spin, then relaxed each glass's atoms and volume at 0 K. Springs kept the hot anions from pairing. So fast a quench leaves more disorder than a real glass has, and the composition may really crystallise or unmix.", "cell": "Number 1 of 6. One cell's values scatter about the glass's.", "atoms_in_the_cell": {"In": 2, "O": 65, "Si": 8, "Sn": 23}, "structure": {"method": "A learned potential's quench, last relaxed in r²SCAN+rVV10 by our DFT code.", "cubic_cell_side_angstrom": 10.8, "positions_angstrom": {"In": [[6.63, 3.42, 6.59], [8.5, 2.04, 1.01]], "O": [[2.94, 2.75, 0.84], [3.78, 9.02, 2.56], [7.16, 7.57, 9.03], [5.29, 8.9, 10.73], [7.63, 5.2, 3.3], [4.9, 3.04, 7.84], [4.47, 1.11, 3.1], [0.97, 6.94, 2.02], [10.38, 4.68, 7.92], [7.74, 2.61, 8.04], [2.44, 4.3, 7.39], [5.32, 6.51, 2.75], [3.82, 0.23, 7.59], [10.68, 1.74, 7.41], [3.62, 6.72, 8.83], [2.24, 10.58, 1.68], [0.68, 4.13, 4.87], [6.57, 0.21, 8.48], [9.73, 10.22, 6.68], [8.87, 9.05, 4.42], [7.26, 9.26, 6.52], [4.46, 4.47, 10.19], [8.79, 1.04, 9.83], [6.33, 6.44, 0.35], [3.04, 9.3, 9.24], [3.74, 0.6, 10.23], [3.87, 3.42, 5.04], [10.47, 1.71, 1.6], [7.8, 8.78, 0.4], [2.4, 6.92, 4.54], [8.54, 6.69, 6.41], [9.73, 9.16, 9.13], [1.18, 8.35, 10.75], [5.85, 5.42, 7.26], [1.91, 2.01, 2.99], [7.46, 0.74, 2.2], [0.28, 4.3, 2.22], [9.94, 9.72, 1.65], [6.55, 2.98, 4.35], [2.46, 0.96, 5.31], [7.85, 0.58, 5.15], [2.98, 4.91, 2.59], [8.87, 2.91, 3.15], [1.2, 0.39, 9.96], [2.72, 8.21, 6.81], [8.1, 7.52, 2.52], [5.45, 1.22, 5.84], [9.52, 6.48, 0.31], [5.19, 3.6, 1.72], [6.57, 2.05, 10.44], [1.35, 10.4, 7.74], [4.41, 9.6, 5.06], [2.45, 1.93, 8.34], [3.31, 7.16, 0.68], [10.5, 0.99, 4.46], [5.08, 8.47, 7.63], [1.39, 5.63, 10.51], [6.4, 9.62, 3.37], [0.44, 7.16, 6.33], [8.61, 4.12, 0.59], [10.07, 6.14, 4.2], [6.36, 7.21, 5.11], [0.42, 3.04, 10.17], [8.46, 4.15, 5.56], [1.43, 9.37, 4.86]], "Si": [[3.55, 8.15, 8.15], [2.62, 0.23, 8.8], [7.92, 3.79, 4.07], [8.46, 10.02, 5.69], [7.36, 1.46, 9.07], [6.57, 8.0, 10.45], [1.69, 6.95, 0.59], [1.68, 7.88, 5.63]], "Sn": [[0.91, 3.28, 8.23], [10.22, 5.43, 6.13], [3.62, 2.11, 6.54], [0.67, 0.25, 5.95], [3.66, 3.06, 3.09], [4.64, 2.48, 10.69], [1.45, 1.46, 0.84], [0.05, 2.64, 3.48], [6.74, 7.25, 7.15], [1.24, 5.65, 3.48], [6.31, 0.92, 3.94], [5.53, 10.32, 6.92], [2.97, 10.52, 3.72], [5.07, 8.12, 3.83], [4.13, 4.92, 8.24], [4.47, 5.55, 1.26], [10.59, 4.67, 0.32], [7.91, 5.86, 1.41], [3.47, 9.38, 0.52], [8.3, 7.05, 4.42], [10.33, 0.14, 8.69], [9.96, 8.49, 0.12], [8.12, 9.59, 2.36]]}}, "density": {"method": "The volume that VASP's r²SCAN+rVV10 gave after the learned potential's quench.", "known_error": "It was 4% from the measured density (root mean square) in 45 oxide glasses and dense films.", "g_per_cm3": 5.57}, "thermal_conductivity": {"method": "Calculated by the harmonic theory of Allen and Feldman, in r²SCAN+rVV10 without spin, by our plane-wave PAW DFT code. That relaxed the cell's atoms again at its volume, to 0.003 eV/Å, and found its force constants by perturbation theory, at 500 eV and Γ. They were interpolated to 4×4×4 wavevectors, with the long-ranged forces of the Born charges. A mode's diffusivity sums its couplings to the others by the heat flux, and we gave that sum's delta function a Gaussian's standard deviation of 1.2 meV, which is four spacings of the lower half of the modes. The modes have Bose–Einstein statistics, and the structure is frozen at every temperature. Anharmonicity, the long free paths of sound waves, any electrons' heat and a film's interfaces are left out.", "known_error": "It usually reads low, and it failed its check on films. For about 55 bulk oxide glasses at room temperature, it gave a median 0.8 of the measured value, and 0.65 to 1.1 for eight in ten. About a quarter of those were measured as diffusivities, which we multiplied by our own heat capacities. For 19 oxide and nitride films the median was 0.8 too, but that range was 0.5 to 1.6, and it predicted the changes between one laboratory's films no better than assuming none. In–Zn and In–Ga–Zn oxides read 0.45 to 0.75, and no oxide of Hf or Zr could be checked. Other temperatures are nearly unchecked, and the cold values can be much lower still, as Si₃N₄'s was at 100 K.", "at_300_k_w_per_m_k": 0.674, "along_x_y_and_z_at_300_k_w_per_m_k": [0.646, 0.687, 0.691], "by_temperature_w_per_m_k": {"100 K": 0.373, "150 K": 0.495, "200 K": 0.577, "250 K": 0.634, "300 K": 0.674, "400 K": 0.725, "500 K": 0.753, "600 K": 0.77}}, "dielectric_response": {"method": "Perturbation theory in r²SCAN+rVV10 by our DFT code, on a shifted 2×2×2 mesh, with the ions' part from the harmonic modes at Γ. One soft mode can dominate that part in a cell.", "known_error": "These weren't themselves checked against measurements. In 356 oxide cells both constants were a median 2% above those of a method in VASP, whose static constant erred by about 25% against measured oxides. That one was 1.6 to 1.8 times too high for five of nine films with much La or Zr, and only 0.4 to 0.6 of the four highest measured constants, those of Nb₂O₅, SrTa₂O₆, LaLuO₃ and a bismuth borate.", "electronic_dielectric_constant": 3.74, "static_dielectric_constant": 11.7, "mean_born_charges_e": {"In": 3.49, "O": -1.95, "Si": 3.44, "Sn": 4.02}}, "run_times": ["r²SCAN+rVV10 relaxation, perturbation theory with a field and Allen–Feldman sums in our DFT code (98 atoms): 566 s on 16 vCPUs (AMD EPYC)."]}